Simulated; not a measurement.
{"formula": "YScO3", "space_group": "Pnma", "property": "point defect", "of": {"defect": "interstitial H"}, "method": {"name": "DD-RSH-CAM supercell at one k-point, with the atoms held where r²SCAN left them after a search in PBEsol, and corrected for its size", "program": "VASP 6.6.1, with our DFT code for the band gap and the permittivities, and pydefect 0.10.1 for the correction", "known_error": "Hydrogen's levels were 0.13 eV from measured ones on average in eight semiconductors, though in wide gaps it came out deep where a shallow state is also seen."}, "notes": ["Charges from +1 to −3 were calculated, in a supercell of 80 atoms whose images lie 10.8 Å apart. There, at one mean-value k-point, away from Γ, VASP relaxed 19 defect structures with PBEsol, and then, with r²SCAN, the best at each charge that the defect held. A relaxation stops, often at its first step in the second functional, once it is predicted to gain under 4 meV more in the first or 8 meV in the second, and that gain is counted. One that runs out of steps may have up to 50 meV left. The size correction (after Kumagai and Oba) uses a static permittivity of 21 to 34 by axis.", "The study in r²SCAN has these doubts. A charge more negative than −1 would be unusual for this defect, and isn't counted. Its last electrons may be trapped on the host's atoms beside it. Whether a charge more negative than −1 is stable isn't known, since that turns on an energy that this method can't give. The hybrid ran only on its structures, so a level beside a charge of −2 isn't settled here either.", "Only its likeliest places were calculated, so a lower one may have been missed. Only the nearest neighbours are listed, so longer bonds may be left out.", "In our tests on nine oxides of Zn, Cd or main-group metals, DD-RSH-CAM's gap was always wider than the measured one, by 0.7 eV on average. So this gap may be too wide, and levels may lie nearer one edge or both than is given.", "The remaining notes are on the crystal's structure and ground state.", "The gap in r²SCAN is typically 20 to 30% too narrow, by our tests."], "caution": "Some of these results are doubtful; see the notes after them.", "structure": {"cell": {"a": 5.712, "b": 7.911, "c": 5.421}, "sites": [["Y", "4c", 0.0631, 0.25, 0.4803], ["Sc", "4a", 0, 0, 0], ["O", "4c", 0.4433, 0.25, 0.6292], ["O", "8d", 0.1939, 0.5677, 0.691]], "relaxed_in": "r²SCAN", "starting_structure": "a calculated one from the Materials Project"}, "values": {"host_band_gap_eV": 7.74, "stable_charges": [1, -1], "further_charges_may_be_stable": true, "transition_levels": [{"charges": "+1/-1", "above_valence_band_eV": 4.91, "below_conduction_band_eV": 2.82}]}, "ground_state": {"method": "r²SCAN", "program": "our DFT code", "energy_above_hull_meV_per_atom": 15, "magnetic_order": "none"}, "notes_on_the_results": {"notes": ["VASP then ran DD-RSH-CAM on five of the defect's structures and on the perfect cell, with the atoms held. Those are the states that were stable in r²SCAN or might become so, and the hybrid hasn't tested any other charge. The valence-band top is the perfect cell's highest level, moved by r²SCAN's step from its k-point to the true top, and the gap of 7.7 eV is DD-RSH-CAM's by our DFT code. DD-RSH-CAM's share of exact exchange falls from 100% at short range to 23% at long range, which is the inverse of the crystal's electronic permittivity, and is half way between at 0.3 Å.", "As the Fermi level rises through the gap, the defect's charge seems to go from +1 to −1, then −2, then −3. (+1/−1) lies 4.91 eV above the valence-band top and 2.82 eV below the conduction-band bottom. It takes more than one electron at once (negative U), and there the charge 0 lies 1.57 eV higher. (−1/−2) isn't settled, and came out 6.79 eV above the valence-band top and 0.94 eV below the conduction-band bottom. (−2/−3) isn't settled, and came out 7.21 eV above the valence-band top and 0.52 eV below the conduction-band bottom.", "Counting from the valence-band top, the study from r²SCAN's energies, in HSE06's gap of 6.3 eV, has (+1/−1) at 4.03 eV; (−1/−2) at 5.63 eV; (−2/−3) at 5.94 eV. That puts (+1/−1) 2.30 eV, (−1/−2) 0.70 eV and (−2/−3) 0.39 eV below HSE06's conduction-band bottom. Not all of that study's levels are settled.", "At a charge of +1, it has 1 O at 0.99 Å. At a charge of −1, it has 2 Sc at 2.09 to 2.14 Å, 2 Y at 2.14 to 2.42 Å and 3 O at 2.16 to 2.22 Å. At a charge of −2, with one unpaired electron and 70% of the atoms' spin on one Sc and one Y, it has 2 Sc at 2.00 Å, 3 O at 2.19 to 2.26 Å and 2 Y at 2.22 to 2.40 Å, and one O atom has moved 0.7 Å away from it. At a charge of −3, it has 2 Sc at 1.95 to 2.00 Å, 3 O at 2.17 to 2.34 Å and 2 Y at 2.33 Å, and one O atom has moved 0.8 Å away from it."]}, "run_times": {"this_property": ["Our DFT code, r²SCAN DFPT permittivity and Born charges with their ground state (20 atoms, 36 k-points, further k-points of its own for the field's response): 10 s on 16 vCPUs (AMD EPYC).", "Our DFT code, RPA@r²SCAN dielectric matrix at one q-point with its ground state (20 atoms, 2 k-points, 1,022 empty bands, 150 eV screening cutoff): 17 s on 16 vCPUs (AMD EPYC).", "Our DFT code, DD-RSH-CAM single point (20 atoms, 24 k-points): 42 s on 16 vCPUs (AMD EPYC).", "Our DFT code, DD-RSH-CAM's screened stand-in single point with band energies (20 atoms, 24 k-points, bands at 1 k-point): 53 s on 16 vCPUs (AMD EPYC).", "Our DFT code, r²SCAN single point (20 atoms, 36 k-points): 6 s on 4 vCPUs (AMD EPYC).", "Our DFT code, HSE06 single point with band energies (20 atoms, 24 k-points, bands at 1 k-point): 37 s on 16 vCPUs (AMD EPYC).", "Our DFT code, r²SCAN single point with band energies (20 atoms, 90 k-points, bands at 4 k-points): 14 s on 4 vCPUs (AMD EPYC).", "Our DFT code, r²SCAN DFPT Γ-point phonons, permittivity and Born charges with their ground state (20 atoms, 36 k-points, further k-points of its own for the field's response): 38 s on 16 vCPUs (AMD EPYC).", "pydefect, finite-size charge corrections, 25 runs: 2 to 4 s each on 4 vCPUs, summing to 56 s.", "Its runs, timed or not, include those on the perfect crystal, and the semilocal search for the defect's structures."]}}